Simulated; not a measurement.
{"formula": "Y6MgFe2", "space_group": "Immm", "property": "Bader charges", "method": {"name": "r²SCAN, with Bader's analysis of the density", "program": "our DFT code", "known_error": "In our tests on over 100 crystals, our DFT code's and VASP's mean charges of an element differed by 0.01 e in the median, and by about 0.3 e at most, in perchlorates, where our DFT code's match a calculation with all the electrons."}, "notes": ["Sites are numbered by element in the order of the structure's list, and are given only where an element's atoms differ by 0.05 e or more.", "A Bader charge is not an oxidation state: in a salt it's usually smaller, and in an alloy it also counts how the atoms share the space.", "Our own script averages the atoms' charges, and gives any maximum of the density on a bond between two like atoms of a non-metal or metalloid to those atoms.", "Electrons between the atoms, as in an electride, count as an atom's unless the density has a maximum there.", "The remaining notes are on the crystal's structure and ground state.", "r²SCAN puts the magnetic metals Cr, Fe and Co too low in energy beside many of their compounds, so one that has been made can seem unstable, most of all where that element is among its competing phases.", "r²SCAN can give a metal moments that are too large, or that the real one lacks, and can choose the wrong order."], "caution": "The crystal's structure or ground state is in some doubt; see the notes after the results.", "values": {"mean_charges_e": {"Y": 0.93, "Mg": -1.46, "Fe": -2.05}, "charges_of_unlike_sites_e": {"Y1": 0.63, "Y2": 1.03, "Y3": 1.12, "Mg1": -1.31, "Mg2": -1.6, "Fe1": -2.01, "Fe2": -2.1}, "mean_basin_volumes_Å3": {"Y": 23.9, "Mg": 37.2, "Fe": 30.7}}, "structure": {"cell": {"a": 9.674, "b": 9.699, "c": 10.309}, "sites": [["Y", "8l", 0, 0.2092, 0.2314], ["Y", "8m", 0.2964, 0, 0.3112], ["Y", "8n", 0.2871, 0.1864, 0], ["Mg", "2a", 0, 0, 0], ["Mg", "2c", 0.5, 0.5, 0], ["Fe", "4g", 0, 0.3786, 0], ["Fe", "4j", 0.5, 0, 0.1081]], "relaxed_in": "r²SCAN", "starting_structure": "a guess, made by putting other elements into a known structure and scaling its cell"}, "ground_state": {"method": "r²SCAN", "program": "our DFT code", "energy_above_hull_meV_per_atom": 58, "magnetic_order": "ferromagnetic"}, "notes_on_the_results": {"notes": ["The remaining notes are on the crystal's structure and ground state.", "The crystal's relaxation moved far from the starting structure."]}, "run_times": {"this_property": ["Our DFT code, r²SCAN single point with Bader charges (18 atoms, 192 k-points, spin-polarised): 1.8 min on 16 vCPUs (Intel Xeon)."]}}